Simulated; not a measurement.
{"fragment": "Ir(CH2CHCH2)", "formula": "IrC3H5", "face": "IrAl(110)", "about": "Part of a network of reactions for the thermal atomic layer deposition of IrAl on itself. The slab was cut from the crystal at rev-vdW-DF2's lattice (a = 3.006 Å), and is 6.5 Å thick, with its lowest 50% of atoms held and Al and Ir outermost. In rev-vdW-DF2 it had the lowest surface energy, by only 1 to 3%, of 8 endings of 5 low-index faces that aren't polar, each in its smallest cell, at chemical potentials midway between those of the film's equilibria with its two neighbouring solids. In rev-vdW-DF2's tests of this slab with Cl, CO and an adatom, a finer k-mesh than the energies' moved an energy of adsorption by up to 0.04 eV (2.2%), a wider cell (where the site was the same) by 0.02 eV (1.0%), and more held layers by 0.08 eV (4.1%), where the percentages are of those energies' mean size.", "method": "Plane-wave PAW DFT. rev-vdW-DF2 made the structures and vibrations, from starts that learned potentials proposed, and r²SCAN+rVV10, optB88-vdW and RPBE are single points on those structures. optB88-vdW is close kin to rev-vdW-DF2, so their agreement shows little, and RPBE has no dispersion, so it binds large fragments too weakly. A star marks what is adsorbed. Each fragment is alone in its cell on a clean face, where a film that grows is crowded and rough. Energies are electronic, with no zero-point energy unless they say so. The slab is Al32Ir32, with its lowest 32 atoms held, in a cell of 1.02 nm² by 25 Å, with a dipole correction. Its k-mesh is 2×2 shifted for structures and 3×3 for energies, which are extrapolated from a Gaussian smearing of 0.2 eV. Each energy had a search for lower electronic states. rev-vdW-DF2's also tested for a magnet, and the other methods have spin only where it found one. Free molecules and solids were relaxed in rev-vdW-DF2 too, in cells and meshes of their own, and each method has one cutoff for them and the slab. Atoms count as bonded within 1.22 times the sum of their covalent radii plus 0.1 Å, and hollows of different stacking aren't told apart. Wavenumbers are with the slab held still, so by the reduced mass the stretch of a bond to one of its atoms is too low, by up to about half where that atom is much the lighter.", "search": "The learned potential PET-MAD relaxed 112 starts, which were made by docking it at random sites. It then tried 64 changes to the lowest. Another learned potential relaxed 144 more starts. DFT relaxed 5 of the proposed structures.", "known_errors": ["Against 9 binding energies of H, O and small molecules on Ru, Rh and Ir, derived from measurements, the mean absolute error was 0.33 eV (29% of the mean size) in rev-vdW-DF2, 0.49 (43%) in r²SCAN+rVV10, 0.33 (29%) in optB88-vdW and 0.29 (25%) in RPBE. In rev-vdW-DF2, all of them were too strong. RPBE's error is mostly that of NH₃ and two alkanes, which it binds too weakly or not at all. In rev-vdW-DF2, 7 differences between them of over 0.2 eV (0.61 on average) were 25% off, and 100% had the right sign. So rev-vdW-DF2 missed our pass mark (0.2 eV and 25%, with differences under 50% off and 85% right in sign). Trends between faces are barely tested. No measured case had a halogen, a precursor or a large ligand, or was on Mo or a compound.", "In all 26 whole reactions that were checked against tabulated enthalpies (of metal halides, carbonyls and RuO₄), all four methods put the way from the gaseous precursor to the film too far uphill, by a mean 1.6 to 1.9 eV a molecule (47% to 57% of the mean size). Their spread doesn't show this error, and how it's shared among the steps is unknown.", "A random 75 early fragments were searched again, about three times as hard and from another seed. In rev-vdW-DF2 that found a state over 0.1 eV lower (3% of a mean formation energy) in 6 of them, by at most 0.8 eV. The larger ones among them had had about 50 to 65 starts on PET-MAD, where later ones have 112."], "first_starts_that_became_something_else_on_PET-MAD": {"Ir(CH2CCH2)* + H*": 4, "IrH(CH2CCH2)*": 1}, "formation_energy_eV": {"reaction": "Ir(solid) + 3 CH4(g) → Ir(CH2CHCH2)* + 3.5 H2(g)", "rev-vdW-DF2": 3.07, "r²SCAN+rVV10": 3.29, "optB88-vdW": 2.96, "RPBE": 3.71, "range": "0.75 eV, 23% of their mean size (0.33 eV without RPBE)", "signs": "agree"}, "in_rev-vdW-DF2": {"bonded": "Ir to 2 Al and 1 Ir", "bonds_to_the_slab_Å": {"Ir1–Al(s)": [2.44, 2.44], "Ir1–Ir(s)": [2.53]}, "own_bonds_Å": {"Ir1–C2": 2.19, "C2–H3": 1.09, "C2–H4": 1.09, "Ir1–C5": 2.13, "C2–C5": 1.43, "C5–H6": 1.09, "Ir1–C7": 2.18, "C5–C7": 1.43, "C7–H8": 1.09, "C7–H9": 1.09}, "bader_charge_e": -0.75, "bader_charges_e": {"Ir1": -0.69, "C2": -0.1, "H3": 0.05, "H4": 0.04, "C5": -0.08, "H6": 0.05, "C7": -0.1, "H8": 0.04, "H9": 0.05}, "work_function_eV": {"clean": 5.22, "with_it": 4.56}, "d_band_centre_of_the_bonded_atoms_when_clean_eV": -1.69, "largest_move_of_a_slab_atom_Å": 0.19, "wavenumbers_cm-1": "60 66 106 126 130 138 347 375 387 547 763 764 897 904 931 948 1001 1169 1202 1369 1447 1457 3018 3020 3055 3105 3106", "poses_and_their_eV_above_it_on_the_structures_mesh": [["Ir to 2 Al and 1 Ir", 0.0], ["Ir to 2 Al and 2 Ir", 0.06], ["Ir to 2 Al and 2 Ir; C to 1 Ir", 0.09], ["Ir to 2 Al and 2 Ir; C to 1 Ir", 0.19]], "structure_Å": "Ir1 0.00 0.00 1.68; C2 1.63 0.32 3.09; H3 2.52 -0.20 2.73; H4 1.80 1.36 3.38; C5 0.56 -0.40 3.69; H6 -0.10 0.07 4.42; C7 0.24 -1.65 3.09; H8 -0.69 -2.15 3.37; H9 1.03 -2.31 2.72; Al(s) -0.59 -1.62 -0.05; Al(s) 1.33 1.10 -0.05; Ir(s) -1.42 1.00 -0.17"}, "run_times": ["a search for a fragment's poses with the learned potential PET-MAD (73 atoms): 924 s on 16 vCPUs (Intel Xeon).", "relaxations with a learned potential, and not DFT (73 atoms): 20 s on one shared H100.", "rev-vdW-DF2 relaxation of a slab, 6 runs (64 to 73 atoms): 18 to 186 s each on 16 vCPUs (AMD EPYC, Intel Xeon).", "rev-vdW-DF2 single point on a slab, with a search for lower electronic states, 4 runs (64 to 73 atoms): 13 to 263 s each on 16 vCPUs (AMD EPYC, Intel Xeon).", "r²SCAN+rVV10 single point on a slab, with a search for lower electronic states, 2 runs (64 to 73 atoms): 79 to 231 s each on 16 vCPUs (AMD EPYC, Intel Xeon).", "optB88-vdW single point on a slab, with a search for lower electronic states, 2 runs (64 to 73 atoms): 30 to 66 s each on 16 vCPUs (AMD EPYC, Intel Xeon).", "RPBE single point on a slab, with a search for lower electronic states, 2 runs (64 to 73 atoms): 19 to 21 s each on 16 vCPUs (AMD EPYC).", "rev-vdW-DF2 force constants of an adsorbate by finite differences in the DFT code, 2 runs (73 atoms): 410 to 429 s each on 16 vCPUs (Intel Xeon)."]}